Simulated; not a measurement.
{"material": "amorphous La₂Si₂O₇", "defect": "La vacancy", "method": "These results are calculated by density functional theory, in the hybrid HSE06 unless a key names another functional. The film is modelled by 6 periodic cells, with no surface, which were chosen from 8 for a low energy, a wide gap and few dangling bonds. First the learned potential PET-MAD-S 1.6 quenched them from the melt at about 70 K/ps, with springs to keep hot anions from pairing. r²SCAN then aged each by keeping whichever of over 100 local disturbances lowered it, and r²SCAN+rVV10 relaxed it to zero stress. Plain r²SCAN then relaxed its atoms once more. Each site is a random La atom of a cell. The film only relaxes about the defect, and isn't melted or annealed with it. The search can move the defect by a bond or more, and to another place at each charge. Our plane-wave PAW DFT code relaxed each charge at fixed volume and spin, first in r²SCAN (500 eV) from distorted starts and from the neighbouring charges' structures, and then in HSE06 (450 eV) from the best of those, at Γ. Spin–orbit coupling and zero-point motion are left out. Charged cells have Kumagai and Oba's correction, and vertical levels that of Gake et al., both in our own code, with the film's dielectric constants from perturbation theory in r²SCAN, at Γ in one to three of its cells.", "known_error": "In our tests, mostly on vacancies, H and main-group guests in oxides and nitrides, a site's thermodynamic level in HSE06 moved by 0.05 eV in VASP at the same structures (root mean square), by 0.2 in a cell four times as large, and by 0.2 with 60% more starts, which moved a mean of six sites by 0.1. Most hardly moved, and a few by 1 eV or more. Those starts moved HSE06's vertical levels by 0.4 eV, and formation energies in both HSE06 and r²SCAN by 0.2, apart from two sites in Si₃N₄. Where we compared them, HSE06's gaps of such cells lay from about 1.5 eV under measured ones (SiO₂ and AlN) to about 1 over (Nb₂O₅), so whether a level near an edge is in a real film's gap isn't settled.", "check_against_measurements": "In HSE06, eleven vertical levels in amorphous oxides were 0.9 eV from measured absorption, photoemission and detrapping energies (root mean square), which misses our bar of 0.6, though an absorption also has the attraction that these leave out. The error in a change was 1.2 eV, against 2.1 for predicting none. HSE06's thermodynamic levels in two silicate glasses failed against redox potentials in melts: under 80% of pairs were in order, and changes were worse than predicting none. A melt compensates each charge and these cells don't, and the errors follow the defect's charge, by about 1 eV for each unit.", "definitions": "A level is the Fermi level at which two relaxed charges are equal in energy, whatever barrier lies between them. A vertical level keeps the atoms of its first charge, and has no attraction between electron and hole. Each method's edges are its own highest filled and lowest empty levels of the same cell with nothing added. They can be tail states, and they and the film's own traps can lie on the miscoordinated atoms that a fast quench leaves. U is the level at which a charge gains an electron less that at which it loses one. It is given only at sites where every carrier is on or beside the defect, so its mean needn't be the difference of the mean levels. A carrier counts as spread if under about half of it lies in a sphere of 15 atoms' volume. So small a cell can't hold a shallow, hydrogen-like state. A state with no unpaired electron is spin-restricted. Each method has its own state of each charge, which is the lowest that it found, except that one with a spread carrier has to be 0.7 eV lower to count, and one with a carrier trapped elsewhere 0.5 eV. Charges that weren't tried can be lower, as the film itself can trap further carriers. A bond is any contact within 0.45 Å of the covalent radii's sum that no third atom bridges at over 80°. Formation energies have the Fermi level at the method's own valence edge, and exchange atoms with double hcp La. They leave out what the glass itself gained, where undoing the defect shows a gain. An atom's spin or share is that in its Voronoi cell.", "charges_tried": ["−1", "−2", "−3"], "site": "1 of 6", "place_angstrom": [8.25, 2.03, 0.75], "bonds_of_the_La_that_was_there_in_r2scan": "O at 2.33, O at 2.42, O at 2.50, O at 2.58, O at 2.58, O at 2.67, O at 2.73, O at 3.09 Å", "the_host_cells_atoms_by_number_of_bonds_in_r2scan": {"La": {"6": 1, "7": 9, "8": 8, "9": 2}, "O": {"2": 4, "3": 41, "4": 25}, "Si": {"4": 20}}, "structure_before_relaxing_made_from_the_r2scan_host": {"lattice_angstrom": [[11.653, -0.298, -0.091], [-0.302, 11.568, 0.179], [-0.093, 0.178, 11.72]], "positions_angstrom": {"La1": [3.05, 7.36, 1.51], "La2": [6.47, 0.7, 4.07], "La3": [3.47, 11.09, 6.94], "La4": [6.36, 5.7, 11.92], "La5": [8.95, 8.42, 9.09], "La6": [4.01, 3.7, 6.88], "La7": [3.03, 3.12, 10.58], "La8": [7.84, 4.84, 3.77], "La9": [9.63, 1.43, 6.59], "La10": [5.71, 7.01, 6.27], "La11": [9.17, 8.69, 0.76], "La12": [8.57, 8.97, 4.64], "La13": [1.83, 1.69, 4.44], "La14": [5.5, 8.92, 10.52], "La15": [0.8, 5.25, 5.15], "La16": [1.0, 9.19, 10.08], "La17": [0.55, 9.43, 4.1], "La18": [9.4, 4.16, 9.6], "La19": [11.39, 0.55, 10.9], "O20": [3.84, 5.47, 2.42], "O21": [8.76, 4.33, 6.16], "O22": [4.44, 1.96, 8.68], "O23": [2.73, 4.1, 4.5], "O24": [10.22, 10.45, 3.8], "O25": [8.05, 2.73, 8.0], "O26": [0.82, 5.03, 11.79], "O27": [10.61, 6.12, 10.33], "O28": [3.31, 9.56, 11.32], "O29": [4.71, 10.83, 9.09], "O30": [1.0, 10.98, 5.93], "O31": [3.72, 4.87, 9.14], "O32": [5.69, 11.17, 6.44], "O33": [7.97, -0.02, 8.05], "O34": [0.23, 3.85, 2.39], "O35": [10.78, 2.97, 7.98], "O36": [6.52, 0.99, 10.16], "O37": [7.56, 9.22, 2.39], "O38": [1.23, 7.6, 6.42], "O39": [7.45, 6.61, 2.19], "O40": [8.63, 6.14, 8.18], "O41": [8.06, 11.12, 5.7], "O42": [10.46, 9.49, 10.63], "O43": [6.14, 7.95, 4.11], "O44": [10.28, 7.98, 2.83], "O45": [1.17, 2.32, 9.37], "O46": [5.41, 7.98, 1.34], "O47": [3.39, 6.13, 6.46], "O48": [8.51, 0.49, 2.81], "O49": [10.4, 10.99, 7.6], "O50": [1.55, 3.96, 7.16], "O51": [1.65, 11.4, 3.25], "O52": [1.45, 2.31, 0.5], "O53": [10.66, 6.03, 1.2], "O54": [1.34, 11.13, 11.65], "O55": [3.66, 11.09, 1.59], "O56": [4.09, 11.18, 4.22], "O57": [7.81, 4.11, 11.17], "O58": [0.66, 1.55, 6.87], "O59": [7.17, 2.53, 5.49], "O60": [6.12, 1.41, 1.72], "O61": [10.69, 6.03, 6.61], "O62": [3.95, 0.71, 10.83], "O63": [10.16, -0.5, 1.01], "O64": [0.85, 6.93, 3.27], "O65": [4.82, 3.41, 0.33], "O66": [7.3, 9.07, 7.2], "O67": [8.18, 6.73, 5.61], "O68": [11.04, 1.25, 2.76], "O69": [9.22, 3.16, 2.77], "O70": [10.53, 2.89, 11.73], "O71": [5.28, 4.91, 4.62], "O72": [1.35, 10.97, 8.48], "O73": [6.67, 3.88, 2.0], "O74": [4.08, 6.75, 11.0], "O75": [11.21, 8.07, 8.29], "O76": [10.62, 8.46, 5.73], "O77": [5.19, 7.18, 8.74], "O78": [3.65, 8.7, 6.68], "O79": [7.6, 7.63, 10.94], "O80": [2.58, 7.3, 8.74], "O81": [3.49, 1.66, 5.88], "O82": [9.09, 1.1, 10.24], "O83": [4.41, 2.93, 3.01], "O84": [7.55, 10.25, 10.46], "O85": [6.26, 4.59, 7.09], "O86": [11.2, 2.86, 4.73], "O87": [2.76, 9.1, 3.09], "O88": [10.27, 5.47, 3.82], "O89": [0.98, 7.61, 11.83], "Si90": [9.04, 5.86, 6.67], "Si91": [5.41, 2.85, 1.72], "Si92": [0.38, 3.47, 0.78], "Si93": [0.31, 11.45, 7.35], "Si94": [5.01, 0.74, 9.56], "Si95": [6.53, 7.95, 2.53], "Si96": [10.01, -0.03, 2.56], "Si97": [7.11, 10.66, 6.96], "Si98": [7.39, 3.51, 6.77], "Si99": [7.89, 0.19, 9.69], "Si100": [11.33, 7.54, 6.81], "Si101": [3.9, 6.44, 9.42], "Si102": [0.68, 2.85, 7.93], "Si103": [2.75, 7.46, 7.09], "Si104": [-0.1, 6.41, 11.7], "Si105": [10.93, 6.48, 2.76], "Si106": [3.11, 10.69, 3.06], "Si107": [4.08, 4.46, 3.64], "Si108": [2.93, 11.05, 11.85], "Si109": [10.71, 2.8, 3.18]}}, "gap_in_hse06_ev": 6.17, "gap_in_r2scan_ev": 4.92, "levels": [{"charges": "−1/−2", "above_valence_edge_in_hse06_ev": 2.9, "below_conduction_edge_in_hse06_ev": 3.27, "above_valence_edge_in_r2scan_ev": 2.12}, {"charges": "−2/−3", "above_valence_edge_in_hse06_ev": 1.74, "below_conduction_edge_in_hse06_ev": 4.42, "above_valence_edge_in_r2scan_ev": 1.0}, {"charges": "−1/−3", "above_valence_edge_in_hse06_ev": 2.32, "below_conduction_edge_in_hse06_ev": 3.84, "above_valence_edge_in_r2scan_ev": 1.56}], "vertical_levels": [{"from_charge": "−2", "to_charge": "−3", "above_valence_edge_in_hse06_ev": 4.0, "below_conduction_edge_in_hse06_ev": 2.16}], "u_by_charge_in_hse06_ev": {"−2": -1.16}, "states_in_hse06": [{"charge": "−1", "unpaired_electrons": 0, "carriers": "on or beside the defect", "lowest_of_the_charges_tried_at_fermi_levels": "below 2.32 eV", "formation_energy_in_r2scan_ev": 12.72, "correction_included_in_hse06_ev": 0.47, "new_bonds_between_anions": ["O57–O79 at 1.45 Å"], "other_minima": [{"uncorrected_energy_over_this_in_hse06_ev": 0.11, "unpaired_electrons": 0}], "unpaired_electrons_tried_in_either_method": [0, 2], "starts": {"HSE06": 2, "r²SCAN": 27}, "largest_force_ev_per_angstrom": 0.029, "relaxed_positions_of_atoms_that_moved_over_0.15_angstrom": {"La2": [6.65, 0.81, 4.08], "La4": [5.92, 5.69, 12.25], "La5": [9.18, 8.79, 8.76], "La9": [9.46, 1.32, 7.2], "La11": [9.29, 8.45, 0.66], "La12": [8.58, 9.1, 4.53], "La13": [2.21, 1.72, 4.21], "La15": [0.74, 5.08, 5.09], "La18": [9.39, 4.41, 9.7], "La19": [11.28, 0.62, 11.19], "O20": [4.02, 5.52, 2.34], "O21": [8.69, 4.39, 6.31], "O22": [4.55, 1.98, 8.78], "O23": [2.8, 4.22, 4.42], "O24": [10.37, 10.49, 3.78], "O25": [7.97, 2.96, 8.31], "O26": [0.94, 5.14, 11.96], "O27": [10.84, 6.14, 10.32], "O32": [5.63, 11.03, 6.28], "O33": [7.75, -0.26, 8.11], "O34": [-0.24, 3.89, 2.21], "O35": [10.74, 3.17, 8.11], "O36": [6.6, 0.82, 10.23], "O37": [7.69, 8.99, 2.23], "O39": [7.3, 6.45, 2.28], "O40": [8.76, 6.43, 8.12], "O41": [8.11, 11.17, 5.86], "O48": [8.42, -0.13, 3.0], "O49": [10.4, 10.71, 7.64], "O51": [1.59, 11.34, 3.12], "O52": [1.35, 2.39, 0.59], "O56": [3.92, 11.47, 4.21], "O57": [7.79, 5.89, 10.85], "O58": [0.33, 1.53, 7.13], "O59": [7.07, 2.48, 5.85], "O60": [6.05, 1.24, 1.93], "O63": [10.14, -0.86, 0.99], "O65": [4.91, 3.27, 0.36], "O66": [7.24, 8.99, 7.05], "O68": [10.74, 1.19, 2.29], "O69": [9.14, 2.81, 3.61], "O70": [10.58, 3.1, 11.36], "O75": [11.36, 8.0, 8.23], "O79": [7.58, 7.32, 10.85], "O81": [3.43, 1.75, 6.02], "O82": [9.3, 0.73, 9.81], "O84": [7.57, 10.01, 10.5], "O85": [6.2, 4.71, 7.18], "O86": [11.69, 2.58, 4.42], "O87": [2.84, 9.11, 3.26], "O89": [1.04, 7.73, 11.9], "Si91": [5.54, 2.71, 1.75], "Si92": [0.26, 3.57, 0.7], "Si96": [9.91, -0.21, 2.47], "Si98": [7.34, 3.6, 6.97], "Si99": [7.9, -0.03, 9.76], "Si104": [0.03, 6.49, 11.74], "Si109": [10.65, 2.57, 3.17]}}, {"charge": "−2", "unpaired_electrons": 1, "carriers": "on or beside the defect", "formation_energy_in_r2scan_ev": 14.84, "correction_included_in_hse06_ev": 1.12, "atoms_with_most_spin": [{"atom": "O57", "spin": 0.95, "from_where_the_vacancy_was_made_angstrom": 3.3, "bonds": "La at 2.36, La at 2.37 Å"}], "other_minima": [{"uncorrected_energy_over_this_in_hse06_ev": 0.55, "unpaired_electrons": 1}], "unpaired_electrons_tried_in_either_method": [1], "starts": {"HSE06": 3, "r²SCAN": 15}, "largest_force_ev_per_angstrom": 0.022, "relaxed_positions_of_atoms_that_moved_over_0.15_angstrom": {"La1": [2.9, 7.39, 1.42], "La2": [6.55, 0.78, 3.88], "La3": [3.78, 11.02, 6.75], "La4": [6.0, 5.92, 12.15], "La5": [8.97, 7.86, 9.27], "La9": [9.73, 0.94, 7.27], "La11": [8.88, 8.77, 0.8], "La14": [5.48, 8.96, 10.19], "La16": [0.81, 9.42, 9.98], "La17": [0.68, 9.43, 4.21], "La18": [9.3, 3.82, 9.71], "La19": [11.29, 0.72, 11.35], "O21": [8.68, 4.26, 6.02], "O22": [4.52, 2.12, 8.72], "O24": [10.59, 10.56, 3.97], "O26": [0.78, 5.22, 11.88], "O27": [10.41, 5.98, 10.36], "O29": [4.87, 11.01, 8.96], "O30": [1.17, 10.97, 6.05], "O31": [3.51, 4.84, 9.2], "O32": [6.08, 10.77, 6.25], "O33": [7.83, -0.15, 8.29], "O34": [-0.04, 4.0, 2.35], "O36": [6.58, 1.18, 10.16], "O37": [7.35, 9.34, 2.52], "O39": [7.44, 6.78, 2.24], "O40": [8.74, 5.74, 8.23], "O41": [8.61, 10.36, 6.52], "O42": [10.26, 9.15, 10.71], "O43": [6.16, 7.91, 4.27], "O44": [10.27, 8.15, 2.86], "O45": [1.24, 2.47, 9.38], "O46": [5.24, 7.93, 1.56], "O48": [8.67, 0.03, 3.51], "O49": [11.02, 10.86, 8.24], "O52": [1.41, 2.49, 0.61], "O53": [10.58, 6.27, 1.16], "O54": [1.32, 11.3, 11.56], "O57": [7.29, 4.7, 10.58], "O59": [6.92, 2.42, 5.53], "O60": [6.3, 1.45, 1.75], "O63": [10.11, -0.63, 1.24], "O66": [6.95, 8.87, 8.02], "O67": [8.22, 6.8, 5.84], "O68": [10.96, 1.3, 2.61], "O69": [9.09, 3.05, 3.24], "O70": [10.57, 3.02, 11.61], "O72": [1.96, 11.01, 8.46], "O73": [6.73, 4.08, 1.93], "O74": [3.93, 6.8, 11.0], "O75": [11.21, 7.89, 8.27], "O77": [5.05, 7.04, 8.72], "O79": [7.35, 7.65, 10.97], "O82": [9.29, 1.01, 9.98], "O83": [4.58, 2.98, 2.91], "O84": [7.41, 10.4, 10.87], "O86": [11.44, 2.84, 4.65], "O88": [10.23, 5.61, 3.77], "O89": [0.88, 7.72, 11.6], "Si90": [9.06, 5.7, 6.67], "Si91": [5.66, 2.88, 1.64], "Si92": [0.31, 3.65, 0.8], "Si93": [0.73, 11.48, 7.54], "Si94": [5.11, 0.88, 9.52], "Si95": [6.42, 8.02, 2.68], "Si96": [10.09, -0.07, 2.77], "Si97": [7.19, 10.3, 7.3], "Si99": [7.87, 0.22, 9.91], "Si101": [3.75, 6.41, 9.44], "Si104": [-0.22, 6.53, 11.64], "Si105": [10.88, 6.64, 2.73]}}, {"charge": "−3", "unpaired_electrons": 0, "lowest_of_the_charges_tried_at_fermi_levels": "above 2.32 eV", "formation_energy_in_r2scan_ev": 15.85, "correction_included_in_hse06_ev": 1.94, "unpaired_electrons_tried_in_either_method": [0], "starts": {"HSE06": 2, "r²SCAN": 13}, "largest_force_ev_per_angstrom": 0.015, "relaxed_positions_of_atoms_that_moved_over_0.15_angstrom": {"La2": [6.59, 0.72, 3.84], "La3": [3.79, 10.98, 6.73], "La4": [6.22, 5.92, 11.99], "La5": [8.89, 7.35, 9.58], "La7": [3.04, 3.19, 10.72], "La9": [9.68, 0.95, 7.32], "La10": [5.74, 6.82, 6.32], "La11": [8.8, 9.06, 0.79], "La13": [1.7, 1.64, 4.66], "La14": [5.47, 9.03, 10.15], "La15": [0.93, 5.29, 5.01], "La16": [0.71, 9.31, 9.99], "La17": [0.67, 9.38, 4.2], "La18": [9.16, 3.77, 9.82], "La19": [11.37, 0.75, 11.05], "O20": [3.58, 5.46, 2.49], "O21": [8.67, 4.15, 5.94], "O22": [4.4, 2.2, 8.77], "O23": [2.78, 3.92, 4.5], "O24": [10.54, 10.41, 3.84], "O25": [8.05, 2.59, 7.91], "O26": [0.95, 5.05, 11.91], "O27": [10.68, 5.78, 10.27], "O29": [4.82, 11.1, 8.94], "O30": [1.0, 10.94, 6.11], "O31": [3.52, 4.87, 9.2], "O32": [6.1, 10.65, 6.28], "O33": [7.8, -0.21, 8.32], "O34": [0.07, 3.92, 2.4], "O36": [6.52, 1.32, 10.08], "O37": [7.27, 9.36, 2.6], "O39": [7.52, 6.8, 2.22], "O40": [8.77, 5.55, 8.13], "O41": [8.64, 10.4, 6.5], "O42": [10.22, 8.98, 10.8], "O43": [6.21, 7.81, 4.3], "O44": [10.25, 8.09, 2.73], "O46": [5.24, 7.83, 1.64], "O48": [8.71, 0.05, 3.46], "O49": [11.04, 10.96, 8.48], "O51": [1.75, 11.43, 3.43], "O55": [3.53, 11.19, 1.52], "O56": [4.26, 11.07, 4.12], "O57": [7.88, 5.33, 10.68], "O58": [0.71, 1.51, 7.03], "O59": [6.86, 2.33, 5.52], "O60": [6.31, 1.47, 1.74], "O61": [10.73, 5.87, 6.48], "O63": [10.19, -0.39, 1.17], "O65": [5.01, 3.42, 0.23], "O66": [7.04, 8.78, 8.02], "O67": [8.24, 6.69, 5.77], "O68": [11.08, 1.29, 2.95], "O69": [9.13, 3.05, 3.19], "O72": [1.95, 10.92, 8.47], "O73": [6.73, 4.1, 1.92], "O75": [11.04, 7.87, 8.26], "O76": [10.66, 8.33, 5.65], "O77": [5.09, 7.02, 8.71], "O79": [7.22, 7.95, 11.11], "O82": [9.21, 1.07, 9.95], "O83": [4.56, 3.0, 2.87], "O84": [7.27, 10.6, 11.0], "O86": [11.42, 3.0, 4.76], "O88": [10.26, 5.57, 3.71], "O89": [1.01, 7.58, 11.56], "Si90": [9.1, 5.59, 6.59], "Si91": [5.66, 2.91, 1.62], "Si93": [0.7, 11.47, 7.63], "Si94": [5.02, 0.95, 9.52], "Si95": [6.43, 7.97, 2.7], "Si96": [10.15, -0.03, 2.76], "Si97": [7.24, 10.22, 7.32], "Si98": [7.36, 3.34, 6.67], "Si99": [7.78, 0.3, 9.89], "Si100": [11.26, 7.41, 6.78], "Si105": [10.9, 6.6, 2.65], "Si109": [10.68, 2.83, 3.33]}}]}